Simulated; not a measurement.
{"formula": "CrMnRu", "space_group": "Imma", "property": "Bader charges", "method": {"name": "r²SCAN, with Bader's analysis of the density", "program": "our DFT code", "known_error": "In our tests on over 100 crystals, our DFT code's and VASP's mean charges of an element differed by 0.01 e in the median, and by about 0.3 e at most, in perchlorates, where our DFT code's match a calculation with all the electrons."}, "notes": ["A Bader charge is not an oxidation state: in a salt it's usually smaller, and in an alloy it also counts how the atoms share the space.", "Our own script averages the atoms' charges, and gives any maximum of the density on a bond between two like atoms of a non-metal or metalloid to those atoms.", "Electrons between the atoms, as in an electride, count as an atom's unless the density has a maximum there.", "The remaining notes are on the crystal's structure and ground state.", "r²SCAN can give a metal moments that are too large, or that the real one lacks, and can choose the wrong order."], "structure": {"cell": {"a": 4.723, "b": 4.735, "c": 6.551}, "sites": [["Cr", "4c", 0.25, 0.25, 0.25], ["Mn", "4a", 0, 0, 0], ["Ru", "4e", 0, 0.25, 0.628]], "relaxed_in": "r²SCAN", "starting_structure": "a calculated one from the Alexandria database"}, "values": {"mean_charges_e": {"Cr": 0.44, "Mn": 0.11, "Ru": -0.55}, "mean_basin_volumes_Å3": {"Cr": 9.9, "Mn": 10.4, "Ru": 16.3}}, "ground_state": {"method": "r²SCAN", "program": "our DFT code", "energy_above_hull_meV_per_atom": 307, "magnetic_order": "ferrimagnetic"}, "run_times": {"this_property": ["Our DFT code, r²SCAN single point with Bader charges (6 atoms, 1,296 k-points, spin-polarised): 2.2 min on 4 vCPUs (AMD EPYC)."]}}